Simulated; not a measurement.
{"formula": "InAsS3", "space_group": "Cmc2_1", "property": "point defect", "of": {"defect": "Ni on As's site"}, "method": {"name": "HSE06 supercell at one k-point, with the atoms held where r²SCAN+rVV10 left them after a search in PBEsol, and corrected for its size", "program": "VASP 6.6.1, with our DFT code for the band gap and the permittivities, and pydefect 0.10.1 for the correction", "known_error": "Twelve levels of V to Ni in five semiconductors, none an oxide or halide, lay 0.2 eV too near the valence band on average and up to 0.75."}, "notes": ["Charges from +1 to −3 were calculated, in a supercell of 50 atoms whose images lie 9.7 Å apart. There, at one mean-value k-point, away from Γ, VASP relaxed 26 defect structures with PBEsol, and then, with r²SCAN+rVV10, the best at each charge that the defect held. A relaxation stops, often at its first step in the second functional, once it is predicted to gain under 4 meV more in the first or 8 meV in the second, and that gain is counted. One that runs out of steps may have up to 50 meV left. The size correction (after Kumagai and Oba) uses a static permittivity of 8 to 96 by axis.", "VASP then ran HSE06 on five of the defect's structures and on the perfect cell, with the atoms held. Those are the states that were stable in r²SCAN or might become so, with any other spin that lay lowest in PBEsol but that neither of the two could hold, and the hybrid hasn't tested any other charge. The valence-band top is the perfect cell's highest level, moved by r²SCAN's step from its k-point to the true top, and the gap of 1.5 eV is HSE06's by our DFT code.", "Where Ni has a partly filled d or f shell, its levels are less sure, since its structures and spins come from semilocal functionals, and a hybrid too can misplace such a shell.", "Only the nearest neighbours are listed, so longer bonds may be left out.", "The remaining notes are on the crystal's structure and ground state.", "The gap in r²SCAN+rVV10 is typically 20 to 30% too narrow, by our tests."], "caution": "Some of these results are doubtful; see the notes after them.", "values": {"host_band_gap_eV": 1.5, "stable_charges": [0, -1, -3], "further_charges_may_be_stable": true, "transition_levels": [{"charges": "0/-1", "above_valence_band_eV": null, "below_conduction_band_eV": null}, {"charges": "-1/-3", "above_valence_band_eV": 1.1, "below_conduction_band_eV": 0.4}]}, "structure": {"cell": {"a": 3.692, "b": 18.704, "c": 6.313}, "sites": [["In", "4a", 0, 0.164, 0], ["As", "4a", 0, 0.3546, 0.001], ["S", "4a", 0, 0.0803, 0.3419], ["S", "4a", 0, 0.2505, 0.6501], ["S", "4a", 0, 0.4137, 0.3225]], "relaxed_in": "r²SCAN+rVV10", "starting_structure": "a calculated one from the Alexandria database"}, "ground_state": {"method": "r²SCAN+rVV10", "program": "our DFT code", "energy_above_hull_meV_per_atom": 40, "magnetic_order": "none"}, "notes_on_the_results": {"notes": ["As the Fermi level rises through the gap, the defect's charge goes from 0 to −1, then −3. (0/−1) isn't settled: at a charge of 0, a further hole may well be held like the one before it, but this method can't show by how much. (−1/−3) lies 1.10 eV above the valence-band top and 0.40 eV below the conduction-band bottom. It takes more than one electron at once (negative U), and there the charge −2 lies 0.52 eV higher. It isn't known whether the defect can turn positive.", "Counting from the valence-band top, the study from r²SCAN+rVV10's energies, in the same gap, has (+1/0) at 0.00 eV; (0/−1) at 0.26 eV; (−1/−3) at 1.07 eV.", "At a charge of −1, with two unpaired electrons and 84% of the atoms' spin on one Ni, it has 6 S at 2.35 to 2.85 Å, where As had 4 S at 2.31 to 2.86 Å, and lies 0.3 Å off the site. At a charge of −3, with two unpaired electrons and 83% of the atoms' spin on one Ni, it has 4 S at 2.29 to 2.45 Å, where As had 3 S at 2.31 to 2.43 Å.", "These further numbers aren't settled. By HSE06's own states, at +1, 0, −1, −2 and −3, (0/−1) lies 0.10 eV inside the valence band."]}, "run_times": {"this_property": ["Our DFT code, r²SCAN single point, 2 runs (10 atoms): 10 s (40 k-points) and 15 s (200 k-points) on 4 vCPUs (AMD EPYC).", "Our DFT code, r²SCAN single point with band energies, 3 runs (10 atoms, 40 k-points): from 10 s (bands at 8 k-points) to 21 s (bands at 63 k-points) on 4 vCPUs (AMD EPYC), summing to 45 s.", "Our DFT code, HSE06 single point with band energies (10 atoms, 100 k-points, bands at 2 k-points): 2.2 min on 16 vCPUs (Intel Xeon).", "Our DFT code, r²SCAN single point with band energies (10 atoms, 135 k-points, bands at 4 k-points): 17 s on 4 vCPUs (Intel Xeon).", "Our DFT code, r²SCAN DFPT Γ-point phonons, permittivity and Born charges with their ground state (10 atoms, 60 k-points, 240-point k-mesh for the density and further k-points of its own for the field's response): 67 s on 16 vCPUs (Intel Xeon).", "pydefect, finite-size charge corrections, 30 runs: 2 to 4 s each on 4 vCPUs (Intel Xeon), summing to 81 s.", "Its runs, timed or not, include those on the perfect crystal, and the semilocal search for the defect's structures."]}}